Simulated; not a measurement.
{"formula": "La8N5", "space_group": "C2/m", "property": "magnetic moments under pressure", "method": {"name": "r²SCAN, from cells of slightly less and more volume with the shape and atoms relaxed, at 0 K", "program": "dft", "known_error": "In our tests of r²SCAN on three strongly magnetic metals, the net moment's fall with pressure was within 12% of the measured one in two of them, but three times too small in YFe₂, and in 29 crystals whose d ln m/d ln V was 1 or more, another meta-GGA found no magnetic order in half, and typically differed by a factor of two in the rest."}, "caution": "The crystal's structure or ground state is in some doubt; see the notes after the results.", "values": {"log_moment_slope_with_log_volume": 0.16, "hydrostatic_bulk_modulus_GPa": 62.8}, "structure": {"cell": {"a": 12.74, "b": 7.327, "c": 9.005, "beta": 134.56}, "sites": [["La", "4i", 0.0218, 0, 0.7239], ["La", "4i", 0.4782, 0, 0.2882], ["La", "8j", 0.2121, 0.238, 0.2644], ["N", "2a", 0, 0, 0], ["N", "4h", 0, 0.2435, 0.5], ["N", "4i", 0.2532, 0, 0.5114]], "relaxed_in": "r²SCAN", "starting_structure": "a calculated one from the Alexandria database"}, "ground_state": {"method": "r²SCAN", "program": "dft", "energy_above_hull_meV_per_atom": 57, "magnetic_order": "antiferromagnetic"}, "notes_on_the_results": {"notes": ["With 2% less and more volume (steps of 0.02 in ln V), and the shape and atoms relaxed, in the same magnetic order, the pressure changes by +1.30 and −1.21 GPa, which is a bulk modulus of 62.8 GPa. Each 1% of volume changes a by 0.34%, b by 0.28% and c by 0.35%, and the angles too.", "The integral of the spin density's size, which is 0.14 μB per atom, changes by −0.45% when squeezed and by +0.18% when stretched, so d ln m/d ln V is 0.16.", "The remaining notes are on the crystal's structure and ground state.", "Only some starts reach its moments, and DFT often gives such a metal moments that the real one lacks, so this one's may not be real."]}, "run_times": {"this_property": ["r²SCAN relaxation in a fixed cell, 9 runs (13 atoms, 7×7×7 k-mesh, spin-polarised): from 3.6 min (2 steps) to 23 min (5 steps) on 16 vCPUs, summing to 80 min."]}}